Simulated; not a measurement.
{"formula": "ScHf3Zr2", "space_group": "P-62m", "property": "plasma frequency and Fermi velocity", "method": {"name": "r²SCAN", "program": "The DFT code and BoltzTraP2 26.3.1", "known_error": "In our tests on 28 metals, its plasma frequencies missed the measured ones by 13% in the median and were mostly too high, most of all in the magnets Fe and FeSn, at 1.7 and 2.6 times the measured."}, "notes": ["BoltzTraP2 interpolated the bands from 784 irreducible k-points. The sums over the Fermi surface are at 300 K, without spin–orbit coupling. The plasma frequency is Drude's, unscreened. All electrons are taken to have one mean free path λ, which isn't calculated. Correlations that make electrons heavier are left out."], "values": {"plasma_frequency_eV": 3.19, "rms_fermi_velocity_1e5_m_per_s": 3.82, "resistivity_times_mean_free_path_1e-16_ohm_m2": 20.2, "lowest_plasma_frequency_eV": 2.86, "highest_plasma_frequency_eV": 3.34, "resistivity_times_mean_free_path_along_best_axis_1e-16_ohm_m2": 19.3, "resistivity_times_mean_free_path_along_worst_axis_1e-16_ohm_m2": 22.4}, "structure": {"cell": {"a": 5.59, "c": 5.083}, "sites": [["Sc", "1a", 0, 0, 0], ["Hf", "3g", 0.3366, 0, 0.5], ["Zr", "2c", "1/3", "2/3", 0]], "relaxed_in": "r²SCAN", "starting_structure": "a calculated one, made by putting other elements into a structure from the Materials Project or the Crystallography Open Database and relaxing it with the learned potential PET-OMat"}, "ground_state": {"method": "r²SCAN", "program": "dft", "energy_above_hull_meV_per_atom": 13, "magnetic_order": "none"}, "notes_on_the_results": {"notes": ["The plasma frequency is 3.34 eV in the ab plane and 2.86 along c, with a root mean square of 3.19. On their own k-mesh, these sums have 0.61 states per eV and atom at the Fermi level.", "The resistivity times λ is 19.3 × 10⁻¹⁶ Ω m² in the ab plane and 22.4 along c, with a harmonic mean of 20.2."]}, "run_times": {"this_property": ["r²SCAN single point with band energies, 2 runs (6 atoms, 392 k-points): 17 s (bands at 60 k-points) and 28 s (bands at 133 k-points) on 4 vCPUs (AMD EPYC).", "r²SCAN single point with band energies, 5 runs (6 atoms, 392 k-points): from 13 s (bands at 330 k-points) to 20 s (bands at 320 k-points) on 16 vCPUs (AMD EPYC), summing to 88 s.", "BoltzTraP2, band interpolation and Boltzmann transport, 4 runs (6 atoms, 8 bands): from 4 s (60 irreducible k-points) to 9 s (784 irreducible k-points) on 4 vCPUs (AMD EPYC), summing to 23 s.", "Together these used 28 vCPU-minutes."]}}